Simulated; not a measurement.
{"formula": "C10H4Br2N4S4", "space_group": "P2_1/c", "property": "Bader charges", "method": {"name": "r²SCAN+rVV10, with Bader's analysis of the density", "program": "our DFT code", "known_error": "In our tests on over 100 crystals, our DFT code's and VASP's mean charges of an element differed by 0.01 e in the median, and by about 0.3 e at most, in perchlorates, where our DFT code's match a calculation with all the electrons."}, "notes": ["Sites are numbered by element in the order of the structure's list, and are given only where an element's atoms differ by 0.05 e or more.", "A Bader charge is not an oxidation state: in a salt it's usually smaller, and in an alloy it also counts how the atoms share the space.", "Our own script averages the atoms' charges, and gives any maximum of the density on a bond between two like atoms of a non-metal or metalloid to those atoms."], "caution": "The crystal's structure or ground state is in some doubt; see the notes after the results.", "values": {"mean_charges_e": {"C": 0.16, "H": 0.1, "N": -1.51, "S": 1.02, "Br": -0.02}, "charges_of_unlike_sites_e": {"C1": 1.27, "C2": -0.2, "C3": 0.01, "C4": -0.32, "C5": 0.04, "S1": 1.71, "S2": 0.33}, "mean_basin_volumes_Å3": {"C": 10.1, "H": 6.8, "N": 16.0, "S": 22.0, "Br": 35.3}}, "structure": {"cell": {"a": 11.271, "b": 6.08, "c": 10.937, "beta": 108.85}, "sites": [["C", "4e", 0.1168, 0.2408, 0.0097], ["C", "4e", 0.2046, 0.0795, 0.5164], ["C", "4e", 0.2771, 0.0412, 0.4388], ["C", "4e", 0.3393, 0.7449, 0.0826], ["C", "4e", 0.3552, 0.6453, 0.9768], ["H", "4e", 0.2744, 0.147, 0.3584], ["H", "4e", 0.4206, 0.7024, 0.9302], ["N", "4e", 0.0645, 0.2409, 0.1023], ["N", "4e", 0.1027, 0.1017, 0.9129], ["S", "4e", 0.0308, 0.6094, 0.3489], ["S", "4e", 0.2309, 0.615, 0.1375], ["Br", "4e", 0.4252, 0.508, 0.6695]], "relaxed_in": "r²SCAN+rVV10", "starting_structure": "a measured one from the Crystallography Open Database"}, "ground_state": {"method": "r²SCAN+rVV10", "program": "our DFT code", "energy_above_hull_meV_per_atom": 381, "magnetic_order": "none"}, "notes_on_the_results": {"notes": ["The remaining notes are on the crystal's structure and ground state.", "In our tests on crystals of molecules, so narrow a gap in r²SCAN+rVV10 was typically 25 to 40% narrower than HSE06's, which may itself be too narrow."]}, "run_times": {"this_property": ["Our DFT code, r²SCAN+rVV10 single point with Bader charges (48 atoms, 54 k-points): 22 s on 16 vCPUs (AMD EPYC)."]}}